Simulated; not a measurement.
{"formula": "BaNiC2", "space_group": "Amm2", "property": "piezoelectric response", "method": {"name": "r²SCAN, from the Berry phases and stresses of strained cells, the Born charges and the vibrations at Γ, at 0 K", "program": "dft", "known_error": "In our tests of r²SCAN on three crystals like wurtzite, d₃₃ was 2 to 20% from the measured one, and a soft crystal's coefficients, or those whose electrons' and atoms' parts largely cancel, can be much further off."}, "notes": ["The coefficients are the independent ones of one domain, in Voigt's notation, with x along a and y in the plane of a and b. e is for a held strain, and d for a free crystal. Both change sign in the inverted crystal.", "The remaining notes are on the crystal's structure and ground state.", "In an intermetallic compound, boride, carbide or silicide of a transition metal, the gap in r²SCAN can be too wide as well as too narrow."], "caution": "The crystal's structure or ground state is in some doubt; see the notes after the results.", "values": {"largest_longitudinal_e_C_per_m2": 0.25, "largest_longitudinal_d_pC_per_N": 3.6, "largest_shear_d_pC_per_N": 5.5, "size_of_hydrostatic_d_pC_per_N": 2.8, "largest_longitudinal_g_mV_m_per_N": 20.2, "largest_thickness_coupling_k2_percent": 0.2, "largest_shear_thickness_coupling_k2_percent": 1.1, "largest_clamped_film_e31f_C_per_m2": 0.79, "largest_harvesting_figure_GPa": 3.6, "e_C_per_m2": {"e15": -0.03, "e24": -0.05, "e31": 0.4, "e32": 0.7, "e33": -0.25}, "d_pC_per_N": {"d15": -0.7, "d24": -0.6, "d31": 2.7, "d32": 3.7, "d33": -3.6}, "elastic_constants_GPa": {"C11": 157, "C12": 44.9, "C13": 53.6, "C22": 214, "C23": 61.0, "C33": 174, "C44": 87.8, "C55": 44.9, "C66": 41.5}}, "structure": {"cell": {"a": 4.395, "b": 4.628, "c": 6.192}, "sites": [["Ba", "2a", 0, 0, 0], ["Ni", "2b", 0.5, 0, 0.3761], ["C", "4e", 0.5, 0.1431, 0.6822]], "relaxed_in": "r²SCAN", "starting_structure": "a calculated one from the Alexandria database"}, "ground_state": {"method": "r²SCAN", "program": "dft", "energy_above_hull_meV_per_atom": 51, "magnetic_order": "none"}, "notes_on_the_results": {"notes": ["The longitudinal e is largest in size along c, at −0.25 C/m². Of that, +0.03 comes from the electrons with the atoms held, and −0.28 from the atoms' shifts, to which the vibration at 129 cm⁻¹ (51% Ni, 37% Ba and 12% C, by kinetic energy) gives −0.19.", "A plate's most nearly longitudinal thickness vibration has a coupling k² of up to 0.2%, with the plate's normal along c. Along it, the static permittivity with the cell held is 19.5, and the stiffness against stretching is 174 GPa. A shear thickness vibration's k² is up to 1.1%, with the normal along (x, y, z) = (0.00, 0.61, 0.80). Its motion is along (x, y, z) = (0.00, 0.73, −0.69), with an e of 0.35 C/m² in size and a stiffness at zero field of 66.4 GPa. The static permittivity along that normal is 18.4.", "In a film that its substrate holds in the plane, the transverse coefficient e₃₁,f, which is the charge on its faces for a stretch in the plane, is up to 0.79 C/m² in size, with the film's normal along c. With that normal, e₃₁,f is +0.79 C/m² for a stretch along (x, y, z) = (0.00, 1.00, 0.00), against +0.48 for one across that. Of the +0.79, +0.13 comes from the electrons with the atoms held, and +0.66 from the atoms' shifts, to which the vibration at 129 cm⁻¹ (51% Ni, 37% Ba and 12% C, by kinetic energy) gives +0.46. The harvesting figure e₃₁,f²/ε is up to 3.6 GPa, with the normal along c, where the film's relative permittivity is 19.6.", "In size, the largest longitudinal d is 3.6 pC/N, along c. The largest voltage coefficient g of a plate with electrodes on its faces, which is d over the free crystal's permittivity, both along its normal, is 20.2 mV m/N, along c. The largest shear coefficient of any cut is 5.5 pC/N in size, with the field along (x, y, z) = (0.00, 0.59, 0.81), and the shear in a plane that contains the field. The hydrostatic coefficient, which is the polarisation that an equal pressure on all sides gives, is 2.8 pC/N in size. For a field along the polar axis, in whichever sense gives the larger result, the least of the three principal strain coefficients is −3.6 pC/N.", "The remaining notes are on the crystal's structure and ground state.", "Another structure of this formula, one from our own calculations in space group P4/nmm, lies 22 meV per atom below the crystal."]}, "run_times": {"this_property": ["r²SCAN DFPT Γ-point phonons, permittivity and Born charges with their ground state (4 atoms, 576 k-points, 2,352-point k-mesh for the density and further k-points of its own for the field's response): 40 s on 16 vCPUs (AMD EPYC).", "r²SCAN single point with Berry-phase polarisation, 7 runs (4 atoms, 1,584 k-points): 15 to 27 s each on 4 vCPUs (AMD EPYC), summing to 2.4 min.", "Together these used 20 vCPU-minutes."]}}